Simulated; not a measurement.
{"material": "Pm-3m LaMg(100) on I4/mmm SrGa₄(112)", "family": "joints between two conductors", "design": {"substrate": "SrGa4", "film": "LaMg", "fit": 1}, "method": "One abrupt interface between two stoichiometric slabs in vacuum, at 0 K, with the film strained to the substrate. Indices are on the axes of each space group's standard setting. Each crystal was relaxed beforehand in r²SCAN+rVV10 in VASP. The learned potential PET-MAD ranked its faces and endings, and with D3 chose the arrangement, and but for magnetic metals and some other magnets set the film's thinning and inner displacements and each slab's far face, which DFT holds as they are. r²SCAN+rVV10 in our DFT code (PAW, 480 eV, dipole correction) relaxed up to 6 Å on each side of the interface, and the same atoms of each slab alone, for up to three pairs of endings. The values are those of the pair with the highest work of separation less the cost of its two cuts, which is the potential's less what the bare slabs gain in DFT.", "check_against_measurements": {"summary": "The works were compared with published values for 30 pairs. The 6 pairs of solid elements, whose values rest on estimated surface energies, were 0.27 J/m² off (root mean square), but the 24 of a metal on a carbide, nitride or boride, mostly measured as liquid drops and then raised by 28% (the median by which the solid metals' calculated surface energies exceed their liquids' measured surface tensions), were 1.3 J/m² too high on average, and their differences hardly beat predicting none (1.15 against 1.26 J/m²). The work functions of 41 faces, nearly all of elements, were 0.31 eV off, and 0.11 eV too low on average. Works between other compounds, and the distance, are unchecked. About a fifth of the library was added after this comparison: most of its magnets, ordered alloys and semimetals, every crystal of over 24 atoms, and those with Pr, Nd or a noble gas.", "properties": {"work of separation": {"bar": "missed, with an error in a change of 1.18 J/m², against a bar of 0.45 and 1.44 for predicting no change", "least_change_taken_as_resolved": "1.45 J/m²"}, "contact potential": {"bar": "missed, with an error in a change of 0.41 eV, against a bar of 0.30 and 0.82 for predicting no change", "least_change_taken_as_resolved": "0.45 eV"}}}, "warnings": ["Nothing tests how far the two crystals would react in time, or whether this interface could be grown. Other faces, endings or oxygen contents can give very different values."], "caution": "Some of these results are doubtful; see the notes after them.", "substrate": {"formula": "SrGa4", "space_group": "I4/mmm", "lattice_lengths_A": [4.405, 4.405, 10.643], "face": "(112)", "cells_in_the_ending": 1, "outer_planes_before_relaxing": "Ga, SrGa₂ at 0.6 Å, Ga at 1.3 Å, Ga at 2.7 Å", "on_the_relaxed_bare_face": "each element's outermost atom lies at a depth of 0.0 Å for Ga and 0.4 Å for Sr", "bare_work_function_eV": 3.83}, "film": {"formula": "LaMg", "space_group": "Pm-3m", "lattice_lengths_A": [3.963, 3.963, 3.963], "face": "(100)", "cells_in_the_ending": 1, "outer_planes_before_relaxing": "La, Mg at 2.0 Å", "on_the_relaxed_bare_face": "each element's outermost atom lies at a depth of 0.0 Å for La and 1.9 Å for Mg", "note": "The lattice lengths are the unstrained crystal's, and the bare levels the strained film's.", "bare_work_function_eV": 2.55}, "fit": "5 cells of LaMg(100) on 2 of SrGa₄(112), with [02-1] along [1-31], in 76.8 Å² and 80 atoms; the film is strained by −0.6% and −1.6% in the plane and +1.6% along its normal", "values": {"work_of_separation_J_per_m2": 1.75, "shortest_distance_across_A": 2.98, "contact_potential_eV": -1.28}, "standard_errors": {}, "definitions": {"work_of_separation_J_per_m2": "The energy to part the interface into two relaxed slabs, with the film still strained.", "shortest_distance_across_A": "The shortest distance between an atom of the substrate and one of the film.", "contact_potential_eV": "The film's work function less the substrate's, on the bare faces that join."}, "search": ["the learned potential PET-MAD, with D3's dispersion, relaxed 32 placings of 2 pairs of endings, and has a work of separation of 1.80 J/m² for this one", "SrGa₄ ends, before relaxing and in one cell of its face, in Ga, SrGa₂ at 0.6 Å, Ga at 1.3 Å, Ga at 2.7 Å", "LaMg ends, before relaxing and in one cell of its face, in La, Mg at 2.0 Å"], "other_endings": ["in the same DFT with LaMg ending in Mg, La at 2.0 Å, which ranks 0.44 J/m² behind: contact potential −0.33 eV and work of separation 1.31 J/m², with a bare work function of 3.49 eV for LaMg and Mg–Ga nearest across (its joined cell's furthest atom, of Ga, moved 1.24 Å; less sure, for a rearranged joined cell and a slab that may have changed form)"], "bonding": "shortest distance across 2.98 Å (La–Ga, the film's atom first); contacts within 1.17 times their covalent radii and 0.7 Å of both atoms' shortest: La–Ga 27.3 per nm² at 2.98–3.72 Å, La–Sr 1.3 per nm² at 3.54 Å", "structure": {"cell_A": [[6.166, 6.23, 0.0], [-6.166, 6.23, 0.0], [0.0, 0.0, 38.4]], "symbols": "Ga Sr Ga Ga Ga Ga Sr Ga Ga Ga Ga Sr Ga Ga Ga Ga Sr Ga Ga Ga Ga Sr Ga Ga Ga Ga Sr Ga Ga Ga Ga Sr Ga Ga Ga Ga Sr Ga Ga Ga Ga Sr Ga Ga Ga Ga Sr Ga Ga Ga Mg La Mg La Mg La Mg La Mg La Mg La Mg La Mg La Mg La Mg La Mg La Mg La Mg La Mg La Mg La", "substrate_atoms": 50, "positions_from_the_learned_potential_A": [[1.33, 3.11, 7.09], [0.04, 6.23, 7.47], [3.11, 4.88, 7.49], [-3.06, 7.58, 7.49], [-1.16, 9.35, 7.86], [-3.62, 6.23, 9.72], [1.43, 3.11, 10.31], [-1.66, 7.87, 10.14], [4.5, 4.59, 10.14], [-5.89, 6.23, 10.82], [-2.07, 9.34, 12.3], [-3.15, 6.23, 12.93], [-0.06, 10.9, 12.93], [-0.06, 7.79, 12.93], [1.94, 3.12, 13.56], [-0.54, 6.34, 15.06], [-1.7, 9.36, 15.86], [1.54, 1.64, 15.62], [1.44, 4.72, 15.56], [-2.83, 6.16, 16.33], [1.16, 3.21, 17.66], [-6.0, 6.32, 18.04], [3.01, 5.05, 18.4], [-2.82, 7.23, 19.93], [-1.42, 10.22, 19.93], [1.33, 9.34, 7.09], [-6.13, 6.23, 7.47], [-3.06, 4.88, 7.49], [3.11, 7.58, 7.49], [-1.16, 3.12, 7.86], [2.54, 6.23, 9.72], [1.43, 9.34, 10.31], [4.5, 7.87, 10.14], [-1.66, 4.59, 10.14], [0.28, 6.23, 10.82], [-2.07, 3.12, 12.3], [3.02, 6.23, 12.93], [-0.06, 4.67, 12.93], [-0.06, 1.56, 12.93], [1.94, 9.34, 13.56], [5.71, 6.23, 14.96], [-1.56, 3.17, 15.57], [1.44, 8.01, 15.77], [1.43, 10.74, 15.65], [3.46, 6.22, 16.09], [1.51, 9.33, 19.57], [-0.0, 6.31, 18.28], [-2.98, 4.91, 18.6], [3.02, 7.83, 18.04], [-1.13, 2.99, 19.01], [0.81, 5.67, 31.31], [-0.42, 8.17, 29.29], [0.81, 5.68, 27.27], [-0.47, 8.13, 25.28], [1.08, 5.57, 23.29], [-0.39, 8.0, 21.67], [-1.65, 10.66, 31.31], [3.28, 6.92, 29.29], [-1.65, 10.66, 27.27], [3.36, 6.89, 25.31], [4.26, 4.36, 23.11], [3.45, 6.99, 20.97], [-0.42, 1.94, 31.31], [-1.66, 4.43, 29.29], [-0.42, 1.94, 27.27], [-1.69, 4.62, 25.17], [-0.35, 1.98, 23.32], [-1.86, 4.61, 21.55], [-2.89, 6.92, 31.31], [2.04, 3.19, 29.29], [-2.89, 6.93, 27.27], [2.02, 3.21, 25.4], [-3.15, 7.31, 23.22], [1.64, 3.34, 20.73], [2.05, 9.41, 31.31], [-5.35, 5.68, 29.29], [2.05, 9.42, 27.27], [-5.38, 5.57, 25.2], [2.13, 9.18, 23.4], [-5.17, 5.51, 21.4]], "relaxed_positions_A": [[1.33, 3.11, 7.09], [0.04, 6.23, 7.47], [3.11, 4.88, 7.49], [-3.06, 7.58, 7.49], [-1.16, 9.35, 7.86], [-3.62, 6.23, 9.72], [1.43, 3.11, 10.31], [-1.66, 7.87, 10.14], [4.5, 4.59, 10.14], [-5.89, 6.23, 10.82], [-2.07, 9.34, 12.3], [-3.15, 6.23, 12.93], [-0.06, 10.9, 12.93], [-0.06, 7.79, 12.93], [1.94, 3.12, 13.56], [-0.52, 6.35, 15.06], [-1.66, 9.39, 15.83], [1.57, 1.65, 15.64], [1.47, 4.73, 15.57], [-2.8, 6.15, 16.32], [1.22, 3.21, 17.7], [-5.97, 6.36, 18.06], [3.03, 5.08, 18.42], [-2.86, 7.19, 19.91], [-1.4, 10.11, 19.81], [1.33, 9.34, 7.09], [-6.13, 6.23, 7.47], [-3.06, 4.88, 7.49], [3.11, 7.58, 7.49], [-1.16, 3.12, 7.86], [2.54, 6.23, 9.72], [1.43, 9.34, 10.31], [4.5, 7.87, 10.14], [-1.66, 4.59, 10.14], [0.28, 6.23, 10.82], [-2.07, 3.12, 12.3], [3.02, 6.23, 12.93], [-0.06, 4.67, 12.93], [-0.06, 1.56, 12.93], [1.94, 9.34, 13.56], [5.73, 6.25, 14.99], [-1.53, 3.17, 15.59], [1.46, 8.01, 15.77], [1.45, 10.76, 15.65], [3.44, 6.26, 16.12], [1.54, 9.37, 19.57], [0.03, 6.31, 18.28], [-2.92, 4.92, 18.57], [3.07, 7.84, 18.1], [-1.09, 3.02, 19.0], [0.79, 5.66, 31.39], [-0.45, 8.16, 29.37], [0.79, 5.67, 27.35], [-0.45, 8.14, 25.35], [1.01, 5.57, 23.38], [-0.42, 8.0, 21.67], [-1.68, 10.65, 31.39], [3.25, 6.91, 29.37], [-1.68, 10.65, 27.35], [3.33, 6.91, 25.35], [4.3, 4.36, 23.23], [3.37, 6.99, 21.07], [-0.45, 1.93, 31.39], [-1.68, 4.42, 29.37], [-0.45, 1.93, 27.35], [-1.71, 4.57, 25.27], [-0.36, 1.96, 23.4], [-1.83, 4.58, 21.56], [-2.91, 6.91, 31.39], [2.02, 3.18, 29.37], [-2.91, 6.92, 27.35], [2.01, 3.19, 25.45], [-3.13, 7.21, 23.33], [1.69, 3.33, 20.83], [2.02, 9.4, 31.39], [-5.38, 5.67, 29.37], [2.02, 9.41, 27.35], [-5.43, 5.58, 25.29], [2.07, 9.27, 23.47], [-5.23, 5.52, 21.41]], "largest_force_eV_per_A": 0.039}, "notes_on_the_results": {"warnings": ["The joined cell has rearranged, moving an atom of Ga in SrGa₄ by 2.0 Å, and another search could end elsewhere."]}, "run_times": ["structure search with the learned potential PET-MAD and D3 (80 atoms): 123 s on 16 vCPUs (AMD EPYC).", "r²SCAN+rVV10 relaxation of a slab in our DFT code, 3 runs (50 to 80 atoms): 53 to 202 s each on 16 vCPUs (AMD EPYC, Intel Xeon).", "r²SCAN+rVV10 single point of a slab in our DFT code, 3 runs (50 to 80 atoms): 48 to 300 s each on 16 vCPUs (Intel Xeon).", "r²SCAN+rVV10 relaxation of a slab in our DFT code, 2 runs (30 atoms): 117 to 131 s each on 16 vCPUs (Intel Xeon).", "r²SCAN+rVV10 single point of a slab in our DFT code, 2 runs (30 atoms): 89 to 136 s each on 16 vCPUs (Intel Xeon)."]}